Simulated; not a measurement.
{"formula": "C8H4O8Pb2", "space_group": "P-1", "property": "effective masses", "method": {"name": "r²SCAN+rVV10 without spin–orbit coupling or phonons, as the bare bands' conductivity masses, averaged over each edge's carriers at 300 K", "program": "The DFT code and BoltzTraP2 26.3.1"}, "notes": ["A carrier's mass is the harmonic mean over directions.", "The distance to the next band is the least at one k-point, among the states within 0.1 eV of the edge.", "Spin–orbit coupling on its heavy atoms can change the masses markedly.", "Coordinates of k are in the reciprocal axes of the conventional cell.", "The remaining notes are on the crystal's structure and ground state.", "The gap in r²SCAN+rVV10 is typically 20 to 30% too narrow, by our tests.", "With spin–orbit coupling a gap in r²SCAN+rVV10 is usually too narrow, so it needn't be nearer the real one than the gap without."], "caution": "Some of these results are doubtful; see the notes after them.", "structure": {"cell": {"a": 7.847, "b": 8.142, "c": 8.697, "alpha": 72.39, "beta": 65.39, "gamma": 73.71}, "sites": [["Pb", "2i", 0.1039, 0.1926, 0.2864], ["Pb", "2i", 0.2957, 0.7093, 0.0774], ["H", "2i", 0.0477, 0.4045, 0.7293], ["H", "2i", 0.2058, 0.1512, 0.9099], ["H", "2i", 0.3881, 0.1648, 0.5205], ["H", "2i", 0.4752, 0.3883, 0.6229], ["C", "2i", 0.131, 0.0617, 0.6749], ["C", "2i", 0.1918, 0.3797, 0.6339], ["C", "2i", 0.2, 0.5039, 0.4632], ["C", "2i", 0.2649, 0.1813, 0.6389], ["C", "2i", 0.2811, 0.4824, 0.8494], ["C", "2i", 0.3268, 0.1746, 0.7876], ["C", "2i", 0.3333, 0.372, 0.7197], ["C", "2i", 0.5026, 0.9603, 0.1994], ["O", "2i", 0.0097, 0.026, 0.8231], ["O", "2i", 0.1242, 0.6628, 0.4623], ["O", "2i", 0.1486, -0.0038, 0.5512], ["O", "2i", 0.1564, 0.6169, 0.8545], ["O", "2i", 0.2833, 0.4437, 0.3272], ["O", "2i", 0.3644, 0.9191, 0.1894], ["O", "2i", 0.3695, 0.4272, 0.9557], ["O", "2i", 0.5031, 0.1139, 0.2025]], "relaxed_in": "r²SCAN+rVV10", "starting_structure": "a measured one from the Crystallography Open Database"}, "values": {"electron_mass_mₑ": 2.2, "electron_masses_by_direction_mₑ": {"at 14° from [11−1]": 1.4, "at 21° from [101]": 2.3, "at 20° from [1−1−1]": 5.3}, "electron_density_of_states_mass_mₑ": 2.4, "effective_density_of_conduction_states_at_300_K_per_cm3": 9.5e+19, "conduction_bottom_at": "zone-boundary point k = (0.5, 0.5, 0)", "distance_to_the_next_conduction_band_eV": 0.24, "hole_mass_mₑ": 3.4, "hole_masses_by_direction_mₑ": {"at 11° from c": 2.0, "at 11° from the normal to the ac plane": 3.2, "at 9° from the normal to the bc plane": 13}, "hole_density_of_states_mass_mₑ": 5.4, "effective_density_of_valence_states_at_300_K_per_cm3": 3.2e+20, "valence_top_at": "Γ", "distance_to_the_next_valence_band_eV": 0.01}, "ground_state": {"method": "r²SCAN+rVV10", "program": "dft", "energy_above_hull_meV_per_atom": 159, "magnetic_order": "none"}, "notes_on_the_results": {"on_the_method": {"known_error": "We have no test on bands as narrow as its holes', whose masses depend strongly on the functional, and whose real carriers often hop as small polarons."}}, "run_times": {"this_property": ["r²SCAN+rVV10 single point with band energies, 6 runs (44 atoms, 3×3×3 k-mesh): from 8 s (bands at 1 k-point) to 50 s (bands at 320 k-points) on 16 vCPUs (AMD EPYC), summing to 3.3 min.", "BoltzTraP2, band interpolation and Boltzmann transport (44 atoms, 7 bands, 577 irreducible k-points): 9 s on 4 vCPUs (AMD EPYC).", "Together these used 53 vCPU-minutes."]}}